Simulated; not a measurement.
{"formula": "BaSr(SO4)2", "space_group": "P-3m1", "property": "phonon spectrum", "method": {"name": "harmonic phonons by finite displacements in r²SCAN", "program": "Our DFT code for the forces and phonopy 4.13 for the interpolation, with our own scripts for the force constants and sums", "known_error": "In our tests of r²SCAN, 11 of 136 crystals with a measured structure had an imaginary mode, and in 7 crystals whose lowest mode was at 20i to 73i cm⁻¹, VASP's lay within 9 cm⁻¹ of it."}, "notes": ["The force constants are from frozen waves at 4 distinct wavevectors, on a superlattice that is at least 10 Å across.", "The LO–TO splitting is from Born charges and ε∞ found by perturbation theory in our DFT code with r²SCAN.", "The optical frequencies at Γ are without the shift of the longitudinal modes.", "The zone's boundary is listed only where a wave doubles the cell.", "The dispersion's lines are in the reciprocal axes of the conventional cell, and run from Γ up to the wave that doubles the primitive cell. A point with * is interpolated, which is least sure for the lowest branches, and can make a real mode imaginary. At ζ = 0 the longitudinal modes have their shift for that direction.", "A negative frequency is an imaginary one.", "The remaining notes are on the crystal's structure and ground state.", "The gap in r²SCAN is typically 20 to 30% too narrow, by our tests."], "caution": "Some of these results are doubtful; see the notes after them.", "structure": {"cell": {"a": 5.41, "c": 8.032}, "sites": [["Ba", "1a", 0, 0, 0], ["Sr", "1b", 0, 0, 0.5], ["S", "2d", "1/3", "2/3", 0.2185], ["O", "2d", "1/3", "2/3", 0.035], ["O", "6i", 0.1845, 0.8155, 0.2806]], "relaxed_in": "r²SCAN", "starting_structure": "a calculated one from the Alexandria database"}, "values": {"has_imaginary_modes": true, "most_imaginary_frequency_cm-1": -31, "most_imaginary_at": "Γ", "highest_frequency_cm-1": 1203, "optical_frequencies_at_gamma_cm-1": [-31, -21, 29, 29, 104, 104, 115, 115, 150, 154, 154, 162, 162, 180, 216, 435, 435, 442, 442, 606, 613, 613, 615, 615, 626, 1012, 1013, 1095, 1095, 1100, 1100, 1139, 1189], "highest_longitudinal_frequency_at_gamma_cm-1": 1198, "frequencies_at_zone_boundary_cm-1": {"A": [-30, -21, 6, 6, 65, 65, 92, 102, 106, 106, 112, 112, 121, 121, 179, 179, 202, 268, 438, 438, 439, 439, 613, 613, 615, 615, 625, 625, 1012, 1013, 1097, 1097, 1098, 1098, 1189, 1198], "L": [-21, 34, 77, 84, 90, 94, 96, 102, 125, 130, 138, 155, 155, 155, 160, 160, 182, 201, 434, 435, 440, 451, 608, 611, 614, 615, 620, 628, 1009, 1009, 1098, 1101, 1136, 1139, 1154, 1189], "M": [-17, 43, 51, 69, 73, 106, 109, 113, 124, 126, 134, 144, 147, 160, 174, 174, 178, 205, 433, 437, 438, 451, 610, 612, 613, 616, 621, 626, 1009, 1009, 1099, 1100, 1125, 1141, 1154, 1203]}, "dispersion_cm-1": {"(ζ, 0, 0)": {"ζ = 0": [-31, -21, 0, 0, 0, 29, 39, 104, 104, 115, 122, 150, 154, 162, 162, 180, 216, 219, 435, 435, 442, 442, 606, 613, 615, 615, 621, 626, 1012, 1013, 1095, 1100, 1100, 1139, 1189, 1196], "ζ = 1/4*": [13, 37, 48, 50, 57, 69, 86, 112, 119, 121, 127, 140, 143, 152, 170, 173, 207, 211, 434, 439, 439, 444, 607, 610, 616, 618, 618, 628, 1010, 1011, 1098, 1100, 1112, 1141, 1171, 1201], "ζ = 1/2": [-17, 43, 51, 69, 73, 106, 109, 113, 124, 126, 134, 144, 147, 160, 174, 174, 178, 205, 433, 437, 438, 451, 610, 612, 613, 616, 621, 626, 1009, 1009, 1099, 1100, 1125, 1141, 1154, 1203]}, "(ζ, ζ, 0)": {"ζ = 0": [-31, -21, 0, 0, 0, 29, 39, 104, 104, 115, 122, 150, 154, 162, 162, 180, 216, 219, 435, 435, 442, 442, 606, 613, 615, 615, 621, 626, 1012, 1013, 1095, 1100, 1100, 1139, 1189, 1196], "ζ = 1/3*": [24, 43, 43, 94, 94, 97, 113, 113, 136, 136, 137, 145, 148, 148, 170, 170, 178, 195, 431, 439, 439, 450, 607, 611, 611, 614, 628, 628, 1008, 1008, 1110, 1110, 1123, 1145, 1145, 1192], "ζ = 1/2": [-17, 43, 51, 69, 73, 106, 109, 113, 124, 126, 134, 144, 147, 160, 174, 174, 178, 205, 433, 437, 438, 451, 610, 612, 613, 616, 621, 626, 1009, 1009, 1099, 1100, 1125, 1141, 1154, 1203]}, "(0, 0, ζ)": {"ζ = 0": [-31, -21, 0, 0, 0, 29, 29, 104, 104, 115, 115, 154, 154, 162, 162, 164, 180, 268, 435, 435, 442, 442, 613, 613, 615, 615, 624, 626, 1013, 1013, 1095, 1095, 1100, 1100, 1189, 1198], "ζ = 1/4*": [-30, -21, 14, 14, 45, 45, 50, 107, 107, 112, 112, 135, 135, 138, 174, 174, 195, 268, 436, 436, 441, 441, 613, 613, 615, 615, 624, 625, 1012, 1013, 1096, 1096, 1099, 1099, 1189, 1198], "ζ = 1/2": [-30, -21, 6, 6, 65, 65, 92, 102, 106, 106, 112, 112, 121, 121, 179, 179, 202, 268, 438, 438, 439, 439, 613, 613, 615, 615, 625, 625, 1012, 1013, 1097, 1097, 1098, 1098, 1189, 1198]}}, "density_of_states": {"bin_width_cm-1": 100, "percent_of_modes": [17, 30, 3, 0, 11, 0, 17, 0, 0, 0, 8, 14, 0], "percent_imaginary": 0.9}, "mean_frequency_cm-1": null, "zero_point_energy_meV_per_atom": null, "vibrational_entropy_J_per_K_mol_atoms": null, "isochoric_heat_capacity_J_per_K_mol_atoms": null}, "ground_state": {"method": "r²SCAN", "program": "our DFT code", "energy_above_hull_meV_per_atom": 62, "magnetic_order": "none"}, "repeats": [{"of": "harmonic phonons", "report": ["Where the record gives no value, any figure that this repeat has for it isn't a value either.", "VASP repeated the harmonic phonons with r²SCAN, on our DFT code's structure, at all its wavevectors. The Born charges and ε∞ are our DFT code's.", "Stability of the harmonic phonons in r²SCAN: not settled. The lowest mode is 11i cm⁻¹ at M. That is within the calculation's noise of zero. It has 54% of its kinetic energy on Ba and 37% on O, and moves the atoms mostly perpendicular to c. O moves furthest.", "At Γ the optical modes are at 19, 27, 39 (×2), 107 (×2), 120 (×2), 150, 154 (×2), 166 (×2), 181, 215, 437 (×2), 444 (×2), 609, 616 (×2), 618 (×2), 629, 1002, 1003, 1081 (×2), 1086 (×2), 1124 and 1175 cm⁻¹. That is without the field of a longitudinal wave, with which the highest is 1184 cm⁻¹. The whole spectrum's top is 1189 cm⁻¹.", "On the zone's boundary, where a wave doubles the cell, the lowest mode at each point is 11i cm⁻¹ at M, 5 cm⁻¹ at L and 19 cm⁻¹ at A.", "The following don't count as values, since they need every mode to be real, which is in doubt. With every imaginary mode taken as a real one of the same size, the sums over the zone give a mean frequency of 454 cm⁻¹, a zero-point energy of 84.5 meV per atom, and at 298 K an entropy of 23.4 and a heat capacity of 16.9 J/(K·mol of atoms). The lowest gap in the spectrum runs from 267 to 432 cm⁻¹.", "For this check both codes moved the atoms by about 0.025 Å, and not the first run's 0.003, so our test by energy that the electrons kept their state is looser. VASP's energy at rest isn't tested, since the codes' energies can't be compared.", "The check's own error could give a mode as weak as its 11i cm⁻¹ at M.", "VASP repeated the forces on our DFT code's structure."], "run_times": {"this_calculation": ["Our DFT code, r²SCAN single point, 12 runs (12 atoms, 72 k-points): 16 to 19 s each on 4 vCPUs (AMD EPYC), summing to 3.5 min.", "Our DFT code, r²SCAN single point, 29 runs (24 atoms, 36 k-points): 7 to 13 s each on 16 vCPUs (AMD EPYC), summing to 5.0 min.", "phonopy, phonon spectrum and thermal properties from given force constants (12 atoms): 4 s on 4 vCPUs (AMD EPYC)."]}}], "notes_on_the_results": {"notes": ["There are imaginary modes at 4 of the 4 wavevectors that were calculated. The lowest calculated mode is 31i cm⁻¹ at Γ. It has 100% of its kinetic energy on O, and moves the atoms mostly perpendicular to c. O moves furthest. So the crystal would distort at 0 K, unless zero-point motion prevents it. Heat can make such a structure stable, which harmonic phonons can't show.", "The sums over the modes don't count as values, since they need every mode to be real. With every imaginary mode, which is 0.9% of all, taken as a real one of the same size, the sums over the zone give a mean frequency of 455 cm⁻¹, a zero-point energy of 84.7 meV per atom, and at 298 K an entropy of 23.9 and a heat capacity of 16.9 J/(K·mol of atoms). The lowest gap in the spectrum runs from 268 to 431 cm⁻¹."]}, "run_times": {"this_property": ["Our DFT code, r²SCAN single point, 13 runs (12 atoms, 72 k-points): 11 to 20 s each on 4 vCPUs (AMD EPYC), summing to 3.5 min.", "Our DFT code, r²SCAN single point, 29 runs (24 atoms, 36 k-points): 9 to 12 s each on 16 vCPUs (AMD EPYC), summing to 4.9 min.", "Our DFT code, r²SCAN DFPT permittivity and Born charges with their ground state (12 atoms, 75 k-points, further k-points of its own for the field's response): 10 s on 16 vCPUs (AMD EPYC).", "phonopy, phonon spectrum and thermal properties from given force constants (12 atoms): 4 s on 4 vCPUs (AMD EPYC).", "phonopy, phonon density of states from given force constants (12 atoms): 3 s on 4 vCPUs (AMD EPYC).", "phonopy, phonon dispersion from given force constants (12 atoms): 2 s on 4 vCPUs (AMD EPYC).", "Together these used 96 vCPU-minutes."]}}